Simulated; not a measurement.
{"material": "GaN/In₀.₁₂₅Ga₀.₈₇₅N on In₀.₁₂₅Ga₀.₈₇₅N(0001)", "family": "junctions of wurtzite nitrides and oxides", "design": {"substrate": "In0.125Ga0.875N", "face": "0001", "first": "GaN", "second": "In0.125Ga0.875N"}, "junction": "GaN/In₀.₁₂₅Ga₀.₈₇₅N on In₀.₁₂₅Ga₀.₈₇₅N(0001)", "substrate": "In0.125Ga0.875N", "face": "0001", "method": "VASP. Each layer is strained to the substrate's lattice and relaxed in r²SCAN+rVV10. Its band edges are HSE06's, plus the shift that spin–orbit coupling gives the valence edge in r²SCAN. A superlattice of the two, relaxed in r²SCAN, lines them up. An alloy's conduction edge is the centre of its lowest unfolded valley.", "check_against_measurements": {"summary": "Against ten measured wurtzite junctions, all with GaN or ZnO as one side, changes in the barrier for holes were worse than predicting none. That comes from ScAlN on GaN, which missed a second-hand value (Jin et al., 2020, as quoted by Lonergan et al., 2026) by 0.79 eV. Our DFT code gives the same barrier within 0.01, and the cause is unchecked. Scandium was left out of these rules after that was seen. The other nine missed by 0.07 on average, where their measured barriers average only 0.11 and none is over 0.25, so they miss the bar too. Of four barriers for electrons, two came out at about half the measured value, and one at over twice it. Larger barriers are unchecked, and the gaps weren't scored.", "properties": {"barrier for electrons": {"bar": "missed, with only four measured junctions against the six needed, which were 0.18 eV off on barriers that average 0.33", "least_change_taken_as_resolved": "0.35 eV"}, "barrier for holes": {"bar": "missed, with an error in a change of 0.25 eV, or 0.09 without one junction with scandium, where predicting no change has 0.17 and the bar is half of that", "least_change_taken_as_resolved": "0.35 eV"}}, "failed": {"barrier for holes, counting one junction with scandium, which was then left out of the family": "an error in a change of 0.25 eV, against a bar of 0.09 and 0.17 for predicting no change"}}, "limits": "The atoms are at rest and the interfaces abrupt. Each layer is taken as coherent and uniform, whether or not it could be grown so. This method's gaps are mostly too small, by up to about 0.3 eV in cubic III–V compounds, 0.5 in cubic II–VI ones and 0.9 in ZnO, so it can close a narrow gap that is really open. On this polar face the layers' polarisation gives them fields. The barriers are the steps at the interfaces, without those. An alloy's small cell can split its top valence bands without any strain, which lifts its valence edge. The small cell also mixes the valleys, so the conduction edge can lie 0.3 eV above the cell's lowest level, and is then uncertain by about 0.1. The line-up is the mean over two cuts of the alloy's cell, of which the first is shown.", "definition": "A barrier is the step in energy that a carrier meets in passing from the first layer into the second, as the mean of the superlattice's two interfaces. For electrons it is the second layer's conduction edge less the first's, and for holes the first layer's valence edge less the second's.", "barriers_eV": {"HSE06": {"electrons": -0.291, "holes": -0.065}, "HSE06 with spin–orbit coupling": {"electrons": -0.291, "holes": -0.06}}, "alignment_as_calculated": "of type I, with both carriers in the second layer, though its smaller barrier is near enough to zero for the method's error to change the type", "fields_along_0001_in_the_superlattices_layers_MV_per_cm": [1.1, -0.8], "first_layer": {"material": "GaN", "cell": "four atoms", "unstrained_a_by_Vegards_law_A": 3.182, "mean_strain_in_plane_percent": 1.41, "strain_along_growth_axis_percent": -0.66, "mean_tensile_stress_in_plane_GPa": 6.1, "mean_bond_lengths_A": {"Ga–N": 1.961}, "band_gap_eV": {"HSE06": 3.039, "HSE06 with spin–orbit coupling": 3.04}, "HSE06_valleys_above_conduction_edge_eV": {"Γ": [0.0], "U": [2.31, 2.31, 2.31], "M": [3.06, 3.06, 3.06], "K": [3.4]}, "r2SCAN_splitting_of_top_two_valence_bands_eV": 0.077, "structure_before_relaxing": {"cell_A": [[3.227, 0.0, 0.0], [-1.614, 2.795, 0.0], [0.0, 0.0, 5.138]], "symbols": ["Ga", "N", "Ga", "N"], "positions_A": [[-0.0, 1.863, 1.284], [-0.0, 1.863, 3.211], [1.614, 0.932, 3.853], [1.614, 0.932, 0.642]]}, "structure_after_relaxing": {"cell_A": [[3.227, 0.0, 0.0], [-1.614, 2.795, 0.0], [0.0, 0.0, 5.147]], "symbols": ["Ga", "N", "Ga", "N"], "positions_A": [[0.0, 1.863, 1.274], [0.0, 1.863, 3.23], [1.614, 0.932, 3.847], [1.614, 0.932, 0.656]]}}, "second_layer": {"material": "In0.125Ga0.875N", "cell": "one special quasirandom structure of 32 atoms", "unstrained_a_by_Vegards_law_A": 3.227, "mean_strain_in_plane_percent": 0.0, "strain_along_growth_axis_percent": 0.04, "mean_tensile_stress_in_plane_GPa": -0.1, "mean_bond_lengths_A": {"Ga–N": 1.957, "In–N": 2.102}, "band_gap_eV": {"HSE06": 2.683, "HSE06 with spin–orbit coupling": 2.689}, "HSE06_valleys_above_conduction_edge_eV": {"Γ": [0.0], "U": [2.45, 2.42, 2.45], "M": [3.44, 3.43, 3.44], "K": [3.48]}, "r2SCAN_splitting_of_top_two_valence_bands_by_strain_and_the_cells_low_symmetry_eV": 0.019, "structure_before_relaxing": {"cell_A": [[6.454, 0.0, 0.0], [-3.227, 5.589, 0.0], [0.0, 0.0, 10.496]], "symbols": ["In", "N", "Ga", "N", "Ga", "N", "Ga", "N", "Ga", "N", "In", "N", "Ga", "N", "Ga", "N", "Ga", "N", "Ga", "N", "Ga", "N", "Ga", "N", "Ga", "N", "Ga", "N", "Ga", "N", "Ga", "N"], "positions_A": [[-0.0, 1.863, 1.312], [-0.0, 1.863, 3.28], [1.614, 0.932, 3.936], [1.614, 0.932, 0.656], [-0.0, 1.863, 6.56], [-0.0, 1.863, 8.528], [1.614, 0.932, 9.184], [1.614, 0.932, 5.904], [-1.614, 4.658, 1.312], [-1.614, 4.658, 3.28], [-0.0, 3.726, 3.936], [-0.0, 3.726, 0.656], [-1.614, 4.658, 6.56], [-1.614, 4.658, 8.528], [-0.0, 3.726, 9.184], [-0.0, 3.726, 5.904], [3.227, 1.863, 1.312], [3.227, 1.863, 3.28], [4.84, 0.932, 3.936], [4.84, 0.932, 0.656], [3.227, 1.863, 6.56], [3.227, 1.863, 8.528], [4.84, 0.932, 9.184], [4.84, 0.932, 5.904], [1.614, 4.658, 1.312], [1.614, 4.658, 3.28], [3.227, 3.726, 3.936], [3.227, 3.726, 0.656], [1.614, 4.658, 6.56], [1.614, 4.658, 8.528], [3.227, 3.726, 9.184], [3.227, 3.726, 5.904]]}, "structure_after_relaxing": {"cell_A": [[6.454, 0.0, 0.0], [-3.227, 5.589, 0.0], [0.0, 0.0, 10.501]], "symbols": ["In", "N", "Ga", "N", "Ga", "N", "Ga", "N", "Ga", "N", "In", "N", "Ga", "N", "Ga", "N", "Ga", "N", "Ga", "N", "Ga", "N", "Ga", "N", "Ga", "N", "Ga", "N", "Ga", "N", "Ga", "N"], "positions_A": [[-0.0, 1.85, 1.288], [-0.0, 1.759, 3.399], [1.618, 0.919, 3.966], [1.72, 0.884, 0.586], [0.0, 1.84, 6.599], [0.0, 1.853, 8.568], [1.636, 0.926, 9.153], [1.619, 0.919, 5.936], [-1.62, 4.673, 1.262], [-1.708, 4.721, 3.216], [0.0, 3.76, 3.983], [0.0, 3.838, 0.604], [-1.635, 4.657, 6.601], [-1.632, 4.655, 8.546], [-0.0, 3.744, 9.149], [-0.0, 3.726, 6.102], [3.227, 1.852, 1.302], [3.227, 1.86, 3.292], [4.835, 0.919, 3.966], [4.734, 0.884, 0.586], [3.227, 1.868, 6.55], [3.227, 1.874, 8.504], [4.818, 0.926, 9.153], [4.835, 0.919, 5.936], [1.62, 4.673, 1.262], [1.708, 4.721, 3.216], [3.227, 3.74, 3.909], [3.227, 3.714, 0.649], [1.635, 4.657, 6.601], [1.632, 4.655, 8.546], [3.227, 3.716, 9.187], [3.227, 3.728, 5.892]]}}, "superlattice_before_relaxing": {"cell_A": [[6.454, 0.0, 0.0], [-3.227, 5.589, 0.0], [0.0, 0.0, 31.192]], "symbols": ["Ga", "N", "Ga", "N", "Ga", "N", "Ga", "N", "Ga", "N", "Ga", "N", "Ga", "N", "Ga", "N", "Ga", "N", "Ga", "N", "Ga", "N", "Ga", "N", "Ga", "N", "Ga", "N", "Ga", "N", "Ga", "N", "Ga", "N", "Ga", "N", "Ga", "N", "Ga", "N", "Ga", "N", "Ga", "N", "Ga", "N", "Ga", "N", "In", "N", "Ga", "N", "Ga", "N", "Ga", "N", "Ga", "N", "In", "N", "Ga", "N", "Ga", "N", "Ga", "N", "Ga", "N", "Ga", "N", "Ga", "N", "Ga", "N", "Ga", "N", "Ga", "N", "Ga", "N", "In", "N", "Ga", "N", "Ga", "N", "In", "N", "Ga", "N", "Ga", "N", "Ga", "N", "Ga", "N"], "positions_A": [[-0.0, 1.863, 1.274], [0.0, 1.863, 3.23], [1.614, 0.932, 3.847], [1.614, 0.932, 0.656], [-0.0, 1.863, 6.421], [0.0, 1.863, 8.377], [1.614, 0.932, 8.994], [1.614, 0.932, 5.803], [-0.0, 1.863, 11.567], [0.0, 1.863, 13.524], [1.614, 0.932, 14.141], [1.614, 0.932, 10.95], [-1.614, 4.658, 1.274], [-1.613, 4.658, 3.23], [-0.0, 3.726, 3.847], [-0.0, 3.726, 0.656], [-1.614, 4.658, 6.421], [-1.613, 4.658, 8.377], [-0.0, 3.726, 8.994], [-0.0, 3.726, 5.803], [-1.614, 4.658, 11.567], [-1.613, 4.658, 13.524], [-0.0, 3.726, 14.141], [-0.0, 3.726, 10.95], [3.227, 1.863, 1.274], [3.227, 1.863, 3.23], [4.84, 0.932, 3.847], [4.84, 0.932, 0.656], [3.227, 1.863, 6.421], [3.227, 1.863, 8.377], [4.84, 0.932, 8.994], [4.84, 0.932, 5.803], [3.227, 1.863, 11.567], [3.227, 1.863, 13.524], [4.84, 0.932, 14.141], [4.84, 0.932, 10.95], [1.614, 4.658, 1.274], [1.614, 4.658, 3.23], [3.227, 3.726, 3.847], [3.227, 3.726, 0.656], [1.614, 4.658, 6.421], [1.614, 4.658, 8.377], [3.227, 3.726, 8.994], [3.227, 3.726, 5.803], [1.614, 4.658, 11.567], [1.614, 4.658, 13.524], [3.227, 3.726, 14.141], [3.227, 3.726, 10.95], [-0.0, 1.85, 16.728], [-0.0, 1.759, 18.84], [1.618, 0.919, 19.407], [1.72, 0.884, 16.026], [0.0, 1.84, 22.04], [0.0, 1.853, 24.009], [1.636, 0.926, 24.594], [1.619, 0.919, 21.377], [-1.62, 4.673, 16.703], [-1.708, 4.721, 18.657], [0.0, 3.76, 19.424], [0.0, 3.838, 16.045], [-1.635, 4.657, 22.042], [-1.632, 4.655, 23.987], [-0.0, 3.744, 24.59], [-0.0, 3.726, 21.543], [3.227, 1.852, 16.743], [3.227, 1.86, 18.732], [4.835, 0.919, 19.407], [4.734, 0.884, 16.026], [3.227, 1.868, 21.99], [3.227, 1.874, 23.944], [4.818, 0.926, 24.594], [4.835, 0.919, 21.377], [1.62, 4.673, 16.703], [1.708, 4.721, 18.657], [3.227, 3.74, 19.35], [3.227, 3.714, 16.089], [1.635, 4.657, 22.042], [1.632, 4.655, 23.987], [3.227, 3.716, 24.628], [3.227, 3.728, 21.333], [-0.0, 1.85, 27.229], [-0.0, 1.759, 29.34], [1.618, 0.919, 29.908], [1.72, 0.884, 26.527], [-1.62, 4.673, 27.203], [-1.708, 4.721, 29.158], [0.0, 3.76, 29.925], [0.0, 3.838, 26.546], [3.227, 1.852, 27.243], [3.227, 1.86, 29.233], [4.835, 0.919, 29.908], [4.734, 0.884, 26.527], [1.62, 4.673, 27.203], [1.708, 4.721, 29.158], [3.227, 3.74, 29.85], [3.227, 3.714, 26.59]]}, "superlattice_after_relaxing": {"cell_A": [[6.454, 0.0, 0.0], [-3.227, 5.589, 0.0], [0.0, 0.0, 31.192]], "symbols": ["Ga", "N", "Ga", "N", "Ga", "N", "Ga", "N", "Ga", "N", "Ga", "N", "Ga", "N", "Ga", "N", "Ga", "N", "Ga", "N", "Ga", "N", "Ga", "N", "Ga", "N", "Ga", "N", "Ga", "N", "Ga", "N", "Ga", "N", "Ga", "N", "Ga", "N", "Ga", "N", "Ga", "N", "Ga", "N", "Ga", "N", "Ga", "N", "In", "N", "Ga", "N", "Ga", "N", "Ga", "N", "Ga", "N", "In", "N", "Ga", "N", "Ga", "N", "Ga", "N", "Ga", "N", "Ga", "N", "Ga", "N", "Ga", "N", "Ga", "N", "Ga", "N", "Ga", "N", "In", "N", "Ga", "N", "Ga", "N", "In", "N", "Ga", "N", "Ga", "N", "Ga", "N", "Ga", "N"], "positions_A": [[0.0, 1.84, 1.294], [0.0, 1.849, 3.246], [1.615, 0.932, 3.865], [1.622, 0.92, 0.65], [-0.0, 1.864, 6.425], [-0.0, 1.864, 8.376], [1.611, 0.931, 8.994], [1.616, 0.932, 5.814], [-0.0, 1.865, 11.576], [-0.0, 1.867, 13.539], [1.635, 0.927, 14.114], [1.61, 0.933, 10.946], [-1.631, 4.66, 1.313], [-1.625, 4.659, 3.258], [0.0, 3.722, 3.844], [0.0, 3.728, 0.815], [-1.61, 4.656, 6.426], [-1.611, 4.658, 8.377], [-0.0, 3.725, 8.995], [-0.0, 3.724, 5.802], [-1.617, 4.656, 11.556], [-1.62, 4.655, 13.504], [-0.0, 3.749, 14.131], [-0.0, 3.725, 10.947], [3.227, 1.865, 1.27], [3.227, 1.864, 3.23], [4.839, 0.932, 3.865], [4.832, 0.92, 0.65], [3.227, 1.861, 6.434], [3.227, 1.861, 8.383], [4.843, 0.931, 8.994], [4.838, 0.932, 5.814], [3.227, 1.869, 11.546], [3.227, 1.874, 13.489], [4.819, 0.927, 14.114], [4.844, 0.933, 10.946], [1.631, 4.66, 1.313], [1.625, 4.659, 3.258], [3.227, 3.721, 3.875], [3.227, 3.727, 0.619], [1.61, 4.656, 6.426], [1.611, 4.658, 8.377], [3.227, 3.728, 8.986], [3.227, 3.722, 5.821], [1.616, 4.656, 11.556], [1.62, 4.655, 13.504], [3.227, 3.722, 14.136], [3.227, 3.729, 10.933], [-0.0, 1.85, 16.743], [0.0, 1.76, 18.853], [1.619, 0.921, 19.414], [1.718, 0.884, 16.046], [0.0, 1.84, 22.036], [0.0, 1.853, 24.003], [1.637, 0.926, 24.582], [1.619, 0.919, 21.38], [-1.623, 4.675, 16.72], [-1.709, 4.722, 18.671], [-0.0, 3.762, 19.427], [-0.0, 3.841, 16.077], [-1.634, 4.657, 22.038], [-1.632, 4.655, 23.981], [0.0, 3.744, 24.578], [0.0, 3.726, 21.545], [3.227, 1.854, 16.752], [3.227, 1.862, 18.742], [4.835, 0.921, 19.414], [4.736, 0.884, 16.046], [3.227, 1.868, 21.987], [3.227, 1.874, 23.939], [4.817, 0.926, 24.582], [4.835, 0.919, 21.38], [1.623, 4.675, 16.72], [1.709, 4.722, 18.671], [3.227, 3.74, 19.359], [3.227, 3.718, 16.103], [1.635, 4.657, 22.038], [1.632, 4.655, 23.981], [3.227, 3.716, 24.617], [3.227, 3.728, 21.337], [0.0, 1.851, 27.206], [0.0, 1.76, 29.317], [1.62, 0.92, 29.878], [1.72, 0.885, 26.513], [-1.62, 4.674, 27.183], [-1.71, 4.721, 29.135], [0.0, 3.762, 29.889], [0.0, 3.84, 26.532], [3.227, 1.853, 27.223], [3.227, 1.862, 29.21], [4.834, 0.92, 29.878], [4.734, 0.885, 26.513], [1.621, 4.674, 27.183], [1.71, 4.721, 29.135], [3.227, 3.74, 29.826], [3.227, 3.715, 26.576]]}, "run_times": ["r²SCAN+rVV10 relaxation of a strained layer in VASP, 2 runs (4 to 32 atoms): 197 to 3,160 s each on 16 vCPUs (Intel Xeon).", "r²SCAN and HSE06 levels of a strained layer in VASP, 2 runs (4 to 32 atoms): 543 to 3,275 s each on 16 vCPUs (AMD EPYC).", "r²SCAN levels of a strained layer, without and with spin–orbit coupling, in VASP, 2 runs (4 to 32 atoms): 55 to 946 s each on 16 vCPUs (AMD EPYC).", "r²SCAN relaxation of the superlattice in VASP, 2 runs (96 atoms): 1,798 to 1,984 s each on 60 vCPUs (AMD EPYC, Intel Xeon)."]}